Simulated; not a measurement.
{"formula": "SrCaSn2O6", "space_group": "Pmn2_1", "property": "Seebeck coefficient against doping and temperature", "of": {"carriers": "holes"}, "method": {"name": "Boltzmann equation at a constant relaxation time, on r²SCAN's bands with spin–orbit coupling", "program": "The DFT code and BoltzTraP2 26.3.1", "known_error": "In our only tests with gaps over 1 eV in r²SCAN, on three oxides and TiCoSb, whose gaps reach 2.2 eV, it fell short of all 14 measured coefficients, typically by a third."}, "notes": ["BoltzTraP2 interpolated the bands from 115 k-points that symmetry leaves distinct, and misses further points near the edges by about 2 meV.", "Each mass is that of one parabolic band with as many holes and the same conductivity or Seebeck coefficient.", "The values without an axis are for grains of all orientations side by side.", "While one sign of carrier conducts, the coefficient depends on how the relaxation time changes with energy, and not on its length. The second set of values has scattering in proportion to the density of states, which in doped crystals missed measurements by more, nearly always falling short, and sometimes had the wrong sign.", "Doping only moves the Fermi level in the static crystal's bands, which is crude at 10²¹ per cm³. Phonon drag and polarons are left out, and whether the crystal can be so doped or so heated isn't calculated.", "The remaining notes are on the crystal's structure and ground state.", "The gap in r²SCAN is typically 20 to 30% too narrow, by our tests."], "caution": "Some of these results are doubtful; see the notes after them.", "structure": {"cell": {"a": 7.989, "b": 5.718, "c": 5.622}, "sites": [["Sr", "2a", 0, 0.218, 0], ["Ca", "2a", 0, 0.698, 0.4785], ["Sn", "4b", 0.2493, 0.7526, 0.9925], ["O", "2a", 0, 0.2821, 0.5675], ["O", "2a", 0, 0.7719, 0.8938], ["O", "4b", 0.2009, 0.9524, 0.2926], ["O", "4b", 0.2068, 0.4676, 0.2087]], "relaxed_in": "r²SCAN", "starting_structure": "a calculated one from the Open Quantum Materials Database"}, "values": {"net_doping_per_cm3": [1e+18, 1e+19, 1e+20, 1e+21], "seebeck_coefficient_microvolt_per_K": {"300 K": [693, 495, 300, 131], "600 K": [784, 586, 388, 196], "900 K": [833, 635, 437, 241]}, "seebeck_coefficient_with_scattering_by_density_of_states_microvolt_per_K": {"300 K": [623, 425, 230, 58], "600 K": [715, 517, 319, 129], "900 K": [771, 573, 375, 180]}, "seebeck_coefficient_by_axis_microvolt_per_K": {"a": {"300 K": [680, 482, 287, 116], "600 K": [772, 573, 376, 185], "900 K": [832, 634, 436, 243]}, "b": {"300 K": [697, 499, 304, 138], "600 K": [792, 593, 396, 204], "900 K": [840, 642, 444, 248]}, "c": {"300 K": [700, 502, 307, 137], "600 K": [787, 589, 391, 198], "900 K": [828, 630, 432, 235]}}, "conductivity_over_relaxation_time_1e18_per_ohm_m_s": {"300 K": [0.0091, 0.091, 0.9, 7.9], "600 K": [0.006, 0.059, 0.59, 5.3], "900 K": [0.004, 0.04, 0.39, 3.6]}, "conductivity_over_relaxation_time_by_axis_1e18_per_ohm_m_s": {"a": {"300 K": [0.0084, 0.084, 0.82, 6.7], "600 K": [0.0049, 0.049, 0.48, 4.1], "900 K": [0.0031, 0.031, 0.31, 2.8]}, "b": {"300 K": [0.0077, 0.077, 0.76, 6.8], "600 K": [0.0053, 0.053, 0.52, 4.7], "900 K": [0.0036, 0.036, 0.36, 3.4]}, "c": {"300 K": [0.011, 0.11, 1.1, 10], "600 K": [0.0077, 0.077, 0.76, 6.9], "900 K": [0.0051, 0.051, 0.51, 4.7]}}, "fermi_level_below_the_valence_band_top_eV": {"300 K": [-0.14, -0.08, -0.02, 0.06], "600 K": [-0.36, -0.24, -0.12, 0.01], "900 K": [-0.6, -0.42, -0.24, -0.06]}, "conductivity_mass_in_electron_masses": {"300 K": [3.1, 3.1, 3.1, 3.6], "600 K": [4.7, 4.7, 4.8, 5.4], "900 K": [7.1, 7.1, 7.2, 7.8]}, "seebeck_mass_in_electron_masses": {"300 K": [4.7, 4.7, 4.7, 5.1], "600 K": [4.8, 4.8, 4.7, 4.7], "900 K": [4.6, 4.6, 4.6, 4.5]}, "highest_power_factor_over_relaxation_time_1e10_W_per_m_K2_s": {"300 K": 14, "600 K": 20, "900 K": 21}, "doping_at_that_power_factor_per_cm3": {"300 K": 8e+20, "600 K": 1e+21, "900 K": 1e+21}, "seebeck_coefficient_at_that_power_factor_microvolt_per_K": {"300 K": 143, "600 K": 196, "900 K": 241}, "gap_of_these_bands_eV": 2.91}, "ground_state": {"method": "r²SCAN", "program": "dft", "energy_above_hull_meV_per_atom": 10, "magnetic_order": "none"}, "notes_on_the_results": {"notes": ["The bands have a gap of 2.91 eV, against a gap of 2.91 eV without spin–orbit coupling.", "Within 0.3 eV of their top, the valence bands have maxima at the zone-boundary point k = (0, 0.5, 0.5) (one valley, shared by 2 bands), at Γ (one valley, 0.08 eV lower), at the zone-boundary point k = (0.5, 0, 0) (one valley, 0.14 eV lower), at a point near k = (0.06, 0, 0.18) (2 valleys, 0.15 eV lower) and further off at other points. Here k is in the reciprocal axes of the conventional cell. Valleys with a barrier of under 15 meV between them count as one.", "The highest power factor is sought among the dopings of 10¹⁷ to 10²¹ per cm³ that give the coefficient the carriers' own sign, and leave the Fermi level within 0.5 eV of the gap. At 600 and 900 K it is still rising at one of those limits."]}, "run_times": {"this_property": ["r²SCAN+SOC single point with band energies, 3 runs (20 atoms, 36 k-points): from 32 s (bands at 36 k-points) to 60 s (bands at 86 k-points) on 16 vCPUs (AMD EPYC), summing to 2.1 min.", "BoltzTraP2, band interpolation and Boltzmann transport (20 atoms, 40 bands, 115 irreducible k-points): 11 s on 4 vCPUs (Intel Xeon).", "BoltzTraP2, band interpolation and search for valleys (20 atoms, 40 bands, 115 irreducible k-points): 3 s on 4 vCPUs (Intel Xeon).", "Together these used 34 vCPU-minutes."]}}